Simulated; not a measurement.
{"formula": "SrCuSeF", "space_group": "P4/nmm", "property": "point defect", "of": {"defect": "Cr on Cu's site"}, "method": {"name": "HSE06 supercell at one k-point, with the atoms held where r²SCAN left them after a search in PBEsol, and corrected for its size", "program": "VASP 6.6.1, with our DFT code for the band gap and the permittivities, and pydefect 0.10.1 for the correction", "known_error": "Twelve levels of V to Ni in five semiconductors, none an oxide or halide, lay 0.2 eV too near the valence band on average and up to 0.75."}, "notes": ["Charges from +3 to −1 were calculated, in a supercell of 64 atoms whose images lie 11.5 Å apart. There, at one mean-value k-point, away from Γ, VASP relaxed 29 defect structures with PBEsol, and then, with r²SCAN, the best at each charge that the defect held. A relaxation stops, often at its first step in the second functional, once it is predicted to gain under 4 meV more in the first or 8 meV in the second, and that gain is counted. One that runs out of steps may have up to 50 meV left. The size correction (after Kumagai and Oba) uses a static permittivity of 11.5 to 12.7 by axis.", "VASP then ran HSE06 on four of the defect's structures and on the perfect cell, with the atoms held. Those are the states that were stable in r²SCAN or might become so, with any other spin that lay lowest in PBEsol but that neither of the two could hold, and the hybrid hasn't tested any other charge. The valence-band top is the perfect cell's highest level, moved by r²SCAN's step from its k-point to the true top, and the gap of 2.5 eV is HSE06's by our DFT code.", "Where Cr has a partly filled d or f shell, its levels are less sure, since its structures and spins come from semilocal functionals, and a hybrid too can misplace such a shell.", "Only the nearest neighbours are listed, so longer bonds may be left out.", "The remaining notes are on the crystal's structure and ground state.", "r²SCAN puts Cu's and Ag's filled d levels too high, so such a compound's gap is typically 0.6 to 1.1 eV too narrow, and can close."], "caution": "Some of these results are doubtful; see the notes after them.", "values": {"host_band_gap_eV": 2.49, "stable_charges": [1, 0], "transition_levels": [{"charges": "+1/0", "above_valence_band_eV": 0.55, "below_conduction_band_eV": 1.93}]}, "structure": {"origin_choice": 2, "cell": {"a": 4.05, "c": 8.846}, "sites": [["Sr", "2c", 0.25, 0.25, 0.3392], ["Cu", "2a", 0.75, 0.25, 0], ["Se", "2c", 0.25, 0.25, 0.8318], ["F", "2b", 0.75, 0.25, 0.5]], "relaxed_in": "r²SCAN", "starting_structure": "a calculated one from the Materials Project"}, "ground_state": {"method": "r²SCAN", "program": "our DFT code", "energy_above_hull_meV_per_atom": 0, "magnetic_order": "none"}, "notes_on_the_results": {"notes": ["As the Fermi level rises through the gap, the defect's charge goes from +1 to 0. (+1/0) lies 0.55 eV above the valence-band top and 1.93 eV below the conduction-band bottom. No negative state was found to be stable in the gap (though the crossing (0/−1) lies only 0.36 eV inside the conduction band).", "Counting from the valence-band top, the study from r²SCAN's energies, in the same gap, has (+1/0) at 0.81 eV.", "At a charge of +1, with four unpaired electrons and 96% of the atoms' spin on one Cr, it has 4 Se at 2.48 to 2.56 Å and 4 Cu at 2.92 Å, where Cu had 4 Se at 2.51 Å and 4 Cu at 2.86 Å. At a charge of 0, with five unpaired electrons and 95% of the atoms' spin on one Cr, it has 4 Se at 2.59 Å and 4 Cu at 2.88 Å, where Cu had 4 Se at 2.51 Å and 4 Cu at 2.86 Å.", "HSE06 often makes so wide a gap too narrow, by a few tenths of an eV or, in the widest, by over 2 eV, so levels may lie further from one edge or both than is given, and one just inside the true gap may be missed."]}, "run_times": {"this_property": ["Our DFT code, r²SCAN single point (8 atoms, 64 k-points): 6 s on 4 vCPUs (AMD EPYC).", "Our DFT code, HSE06 single point (8 atoms, 64 k-points): 15 s on 16 vCPUs (AMD EPYC).", "Our DFT code, r²SCAN single point with band energies (8 atoms, 128 k-points, bands at 4 k-points): 8 s on 4 vCPUs (AMD EPYC).", "Our DFT code, r²SCAN DFPT Γ-point phonons, permittivity and Born charges with their ground state (8 atoms, 100 k-points, further k-points of its own for the field's response): 36 s on 16 vCPUs (AMD EPYC).", "pydefect, finite-size charge corrections, 32 runs: 2 to 5 s each on 4 vCPUs, summing to 78 s.", "Its runs, timed or not, include those on the perfect crystal, and the semilocal search for the defect's structures."]}}